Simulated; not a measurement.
{"formula": "Cs2MnP2O7", "space_group": "Pnma", "property": "magnetic ground state among collinear orders", "method": {"name": "r²SCAN+U (U = 1.7 eV on Mn)", "program": "dft", "known_error": "On oxides and halides with a U in our tests, it told rightly whether a magnet has a net moment or is an antiferromagnet in 158 of 184, missed measured ordered moments by 0.3 μB on average, and gave an order to 10 of 11 that really have none. Its competing phases and elements may have used any of our builds. Put on one zero, their energies agreed within 0.13 meV per atom in nine of ten, but about one magnetic run in fifty ended in another state."}, "notes": ["The moments are spins alone, and a site's is that within a sphere whose radius is about 0.4 of its atom's shortest bond.", "In our tests on oxides of divalent Mn or Ni, the gap in r²SCAN with a U was mostly too narrow, by up to 1.8 eV."], "caution": "Some of these results are doubtful; see the notes after them.", "values": {"magnetic_order": "antiferromagnetic", "kind_of_order_is_decided_in_this_method": true, "net_moment_μB_per_formula_unit": 0.0, "site_moments_μB": {"Mn": [4.15, -4.15]}, "list_of_orders": [{"order": "the ground state's order (spins opposed in all of the Mn–Mn pairs at 5.41 Å, half at 6.00 Å and half at 7.03 Å)", "energy_meV_per_magnetic_atom": -3.5}, {"order": "spins opposed in none of the Mn–Mn pairs at 5.41 Å, all at 6.00 Å and all at 7.03 Å", "energy_meV_per_magnetic_atom": -1.5}, {"order": "spins opposed in none of the Mn–Mn pairs at 5.41 Å, all at 6.00 Å and none at 7.03 Å", "energy_meV_per_magnetic_atom": -1.5}, {"order": "spins opposed in none of the Mn–Mn pairs at 5.41 Å, half at 6.00 Å and none at 7.03 Å", "energy_meV_per_magnetic_atom": -0.8}, {"order": "parallel spins", "energy_meV_per_magnetic_atom": 0}]}, "structure": {"cell": {"a": 16.363, "b": 5.412, "c": 9.879}, "sites": [["Cs", "4c", 0.0801, 0.25, 0.1531], ["Cs", "4c", 0.3867, 0.25, 0.0275], ["Mn", "4c", 0.3134, 0.25, 0.3896], ["P", "4c", 0.0847, 0.25, 0.7727], ["P", "4c", 0.2593, 0.25, 0.7267], ["O", "4c", 0.0141, 0.25, 0.6754], ["O", "4c", 0.1656, 0.25, 0.6719], ["O", "4c", 0.3102, 0.25, 0.5983], ["O", "8d", 0.0922, 0.0157, 0.8571], ["O", "8d", 0.229, 0.5164, 0.3102]], "relaxed_in": "r²SCAN+U (U = 1.7 eV on Mn)", "starting_structure": "a calculated one from the Materials Cloud three-dimensional crystals database, as copied in the data set Massive Atomic Diversity"}, "ground_state": {"method": "r²SCAN+U", "program": "dft", "energy_above_hull_meV_per_atom": 0}, "notes_on_the_results": {"notes": ["By their coarse meshes of k-points, the list's energies can be several meV off.", "Spins are opposed in all of the Mn–Mn pairs at 5.41 Å and in half at 6.00 Å. The spins form (010) layers 2.7 Å apart, two up and two down.", "This is the lowest state found from eight collinear starts. The list's distances and energies, per Mn, are from rougher runs with fewer k-points, on the structure relaxed from parallel spins. With the full k-points, and relaxed only where that promised a gain, this state lies 3.5 meV per Mn below parallel spins. Relaxing this order promised next to no gain, so its structure is the one to which the parallel start relaxed. The list leaves out further states, from −0.7 up."]}}